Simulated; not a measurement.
{"formula": "CoSc2SnO6", "space_group": "R3", "property": "refractive index and optical absorption", "method": {"name": "r²SCAN+U by independent particles, moved to HSE06's gap, without excitons, local fields, phonons or spin–orbit coupling", "program": "dft", "known_error": "We have no test on magnets, and in our tests on 54 other crystals with direct gaps over 1.2 eV, it missed the refractive index measured below the gap by 3% on average."}, "notes": ["In a magnet one shift for all transitions is crude, and those within an ion's own shell, which colour many such crystals, are missing.", "The onsets share the error of HSE06's gap. In our tests on 44 magnetic insulators of 3d metals, HSE06 missed the measured gap, mostly an edge of absorption, by 0.7 eV on average, and was usually too wide.", "The remaining notes are on the crystal's structure and ground state.", "In our tests on oxides, the gap in r²SCAN with a U missed measured ones by 0.5 eV on average, and was about as often too wide as too narrow.", "r²SCAN+U can choose the wrong magnetic order, or give one to a crystal that really has none."], "structure": {"cell": {"a": 5.306, "c": 14.249}, "sites": [["Co", "3a", 0, 0, 0], ["Sc", "3a", 0, 0, 0.2145], ["Sc", "3a", 0, 0, 0.7143], ["Sn", "3a", 0, 0, 0.5064], ["O", "9b", 0.0072, 0.3091, 0.1094], ["O", "9b", 0.0387, 0.6692, 0.274]], "relaxed_in": "r²SCAN+U (U = 2.3 eV on Co)", "starting_structure": "a calculated one from the Alexandria database"}, "values": {"refractive_index_at_long_wavelengths": 2.02, "electronic_permittivity": 4.09, "refractive_index_at_589_nm": 2.07, "refractive_index_at_589_nm_by_polarisation": {"across c": 2.08, "along c": 2.03}, "birefringence_at_long_wavelengths": 0.047, "birefringence_at_589_nm": 0.05, "abbe_number": 32, "onset_of_direct_absorption_at_1_per_μm_eV": 4.44, "onset_above_band_gap_eV": 0.28, "onset_of_direct_absorption_at_10_per_μm_eV": 5.34, "direct_absorption_at_589_nm_per_μm": 0, "efficiency_of_an_ideal_solar_cell_0.5_μm_thick_by_direct_absorption_percent": 0.0}, "ground_state": {"method": "r²SCAN+U", "program": "dft", "energy_above_hull_meV_per_atom": 44, "magnetic_order": "antiferromagnetic"}, "notes_on_the_results": {"notes": ["Every transition is moved up by 0.74 eV, which makes the least direct gap 4.18 eV, as in HSE06. That is also its band gap, to within 0.02 eV.", "The transition across r²SCAN+U's least direct gap is weak: its Kane energy 2|p|²/m is 0.10 eV, as a mean over polarisations (0.16 across c and 0.00 along c). That is summed over the 2 transitions within about 0.03 eV of the lowest. The first transition at that point whose mean Kane energy is 1 eV or more lies 0.96 eV higher.", "The polarisations' onsets lie close together: their spread, from where one reaches 1 per μm to where all do, is 0.02 eV.", "Up to 11 eV, the mean ε₂, smoothed by 0.1 eV, has peaks of 5.4 at 7.2 eV and 5.7 at 9.0 eV."]}, "run_times": {"this_property": ["HSE06 single point with band energies (20 atoms, 25 k-points, bands at 6 k-points, spin-polarised): 63 s on 16 vCPUs (AMD EPYC).", "r²SCAN+U single point with independent-particle optics, 2 runs (20 atoms, 196 k-points, spin-polarised): 58 s (1 k-point for the optics, 60 empty bands) and 25 min (84 empty bands, k·p interpolation between the k-points) on 16 vCPUs (AMD EPYC).", "Together these used 7.3 vCPU-hours."]}}